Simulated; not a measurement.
{"material": "amorphous SiO₂/largely crystalline HfO₂ with an oxide layer of 75% Mo and 25% Ge", "family": "dipole layers between amorphous silica and largely crystalline hafnia", "design": {"dopant": "Ge", "codopant": "Mo", "share": 75}, "added_cations_1e14_per_cm2": {"Ge": 1.81, "Mo": 5.44}, "method": "Learned potentials made this structure. NEP89 quenched the two films, and PET-MAD relaxed them, and then, with every mass set to 25 u, melted the middle of the stack at 5000 K, held it at 3200 K for 4.5 ps, cooled it to 1400 K in 9 ps and then to 100 K, and relaxed it. r²SCAN at 500 eV (PAW, Γ point, dipole correction) then relaxed it for up to 12 steps, towards 0.12 eV/Å. Atoms tagged 0 stayed where the potentials put them, and those tagged 2 moved as one body. The undoped stacks' and crystalline oxides' values were calculated beforehand in the DFT code, with the same PAW files. A threshold shift is the vacuum step of a blank, which is the same stack with a layer of HfO₂, less this stack's.", "check_against_measurements": "This method missed its check: for six elements, differences between mean shifts were 0.32 V off, where 0.25 was allowed and predicting no change gives 0.44. That supports a large change's direction, and not its size. The other quantities are unchecked. No measured shift was compared for Ge. No measured shift was compared for Mo.", "limits": "There is no silicon channel, gate metal or fixed charge, and the layer was put at the interface by hand. The potentials have no explicit long-range electrostatics. PET-MAD's energies favour large dipoles more than r²SCAN's do, so it probably exaggerates differences between layers. The slab's free faces can set its gap. The melt's height is fixed by an assumed volume for each oxide, which the added thickness mostly repeats.", "note": "This is one small glass. Its step scatters from glass to glass by 0.6 to 1.2 V, depending on the layer, so only the mean of many is a prediction. A state's shares are as the DFT code divides it among the atoms, and another division would give other shares.", "zero_of_the_shifts": "The blank only adds HfO₂ to HfO₂, which should shift nothing, yet its vacuum step lies 0.26 ± 0.05 V from that of the stack with no layer, for an unknown cause. So the zero of these shifts is unsure by about that much, and those from the blank were mostly more negative than the measured ones. This layer's mean shift is negative from the blank and positive from the stack with no layer, so the calculation doesn't show which way it moves a threshold.", "threshold_shift_of_all_cells_V": {"mean": -0.179, "standard_error": 0.084, "cells": 123, "mean_from_the_stack_with_no_layer": 0.086}, "r2SCAN": {"vacuum_step_hafnia_less_silica_eV": 0.895, "slab_gap_eV": 0.433, "highest_filled_state_shares": {"Si": 0.0, "O": 0.95, "Hf": 0.05, "Ge": 0.0, "Mo": 0.0}, "lowest_empty_state_shares": {"Si": 0.03, "O": 0.38, "Hf": 0.0, "Ge": 0.0, "Mo": 0.58}, "threshold_shift_V": -2.808, "largest_force_left_eV_per_angstrom": 0.104, "dopants": {"Ge": {"effective_coordination_number": 3.93, "oxygen_bond_angstrom": 1.749, "share_of_its_oxygens_on_Si": 0.0, "share_of_its_oxygens_on_Hf": 0.88}, "Mo": {"effective_coordination_number": 3.95, "oxygen_bond_angstrom": 1.799, "share_of_its_oxygens_on_Si": 0.28, "share_of_its_oxygens_on_Hf": 0.36}}, "Si_O_Si_bridges": 44, "oxygens_on_one_Si": 8, "O_O_bonds": 0}, "structure_from_the_learned_potentials": {"cell_angstrom": [10.5, 10.5, 30.0], "elements": "Si Si O O O O Si Si O Si Si Si O O Si O O O O O Si Si Si O Si Si O O Si Si O Si O O O O O Si Si O O O O O O O O O O O Si O Si O O O Si O O O Si O O O O O O O O Si Si O O O O O O O O Hf Hf O Hf Hf O O Hf O O Hf Hf O O O Hf O O O O O O O Hf O O Hf Hf Hf Hf O O Hf Hf O O O Hf Hf O O O O O O Hf O O Hf Hf O O O O Hf O O Hf O O O Hf O Hf O O O O Ge O O Mo O O O Mo Ge O O O O O O O O O O O Mo O Mo Mo Mo O O", "tags": "010100010111011111010101011000001110111100011011101101011010000110011010122222112222222112211212121211111112222112212221112122121212211111221111111111111111111111111111111111", "positions_angstrom": [[0.085, 1.847, 6.074], [1.068, 8.196, 9.12], [5.733, 1.923, 8.736], [6.311, 1.274, 11.11], [9.48, 2.924, 5.442], [9.494, 8.159, 6.014], [8.336, 3.964, 6.069], [0.783, 9.824, 11.784], [6.788, 7.422, 5.784], [3.544, 3.697, 11.165], [6.897, 2.037, 9.842], [1.558, 1.962, 12.631], [6.843, 3.628, 5.495], [3.12, 7.528, 11.654], [4.538, 8.131, 11.1], [4.904, 4.1, 11.951], [5.655, 7.246, 11.823], [9.86, 9.238, 12.256], [8.656, 5.58, 5.965], [7.924, 7.472, 12.871], [0.212, 9.227, 6.365], [8.486, 4.421, 10.594], [4.4, 2.756, 8.341], [10.495, 4.635, 20.062], [8.275, 7.118, 6.446], [8.758, 7.251, 9.511], [1.312, 9.161, 10.41], [4.267, 8.167, 5.002], [3.259, 9.254, 5.753], [3.869, 7.798, 8.121], [1.657, 8.867, 5.641], [5.261, 3.991, 5.756], [4.388, 0.816, 15.927], [8.189, 5.908, 10.163], [9.958, 5.227, 14.769], [4.216, 2.88, 5.131], [5.032, 3.428, 14.466], [5.888, 0.124, 12.137], [6.343, 7.256, 13.318], [3.694, 3.35, 9.625], [1.594, 2.156, 5.525], [10.28, 0.24, 5.878], [2.362, 7.375, 8.549], [4.69, 7.972, 9.499], [0.708, 0.966, 11.677], [8.092, 7.309, 8.066], [8.333, 1.58, 9.198], [2.915, 2.407, 11.902], [7.165, 3.549, 10.394], [3.715, 9.208, 7.323], [4.94, 4.722, 13.463], [8.25, 8.498, 10.395], [5.203, 6.975, 5.681], [6.181, 5.688, 13.787], [8.313, 3.641, 7.65], [7.285, 9.89, 12.437], [8.343, 8.77, 12.0], [0.012, 2.103, 7.675], [10.383, 7.145, 9.484], [4.516, 6.73, 7.121], [3.172, 1.799, 5.802], [5.078, 5.465, 5.056], [3.427, 1.845, 7.413], [2.559, 4.984, 11.203], [9.735, 3.706, 9.809], [3.462, 0.288, 5.245], [4.916, 3.97, 7.368], [10.48, 2.814, 17.848], [5.27, 0.749, 13.502], [9.313, 2.744, 8.543], [2.633, 6.156, 12.316], [0.502, 9.185, 7.983], [0.653, 2.345, 20.911], [4.37, 4.229, 23.185], [1.894, 2.474, 24.943], [4.703, 5.979, 24.996], [9.953, 2.472, 24.997], [1.894, 5.976, 24.943], [10.063, 2.69, 15.049], [9.122, 5.978, 19.603], [3.26, 9.476, 23.47], [7.143, 9.477, 24.941], [5.848, 7.725, 24.571], [0.596, 4.221, 24.572], [4.37, 0.727, 23.186], [1.842, 7.726, 22.984], [0.595, 7.722, 24.571], [1.95, 3.704, 16.255], [10.403, 0.364, 19.492], [0.599, 0.722, 24.572], [8.511, 9.475, 23.469], [3.285, 5.369, 21.251], [6.773, 5.512, 16.992], [9.623, 0.723, 23.185], [4.364, 1.452, 17.862], [7.093, 7.722, 22.984], [5.696, 2.521, 21.79], [1.894, 9.474, 24.943], [0.238, 9.272, 15.153], [7.144, 5.977, 24.944], [10.072, 7.745, 19.614], [3.218, 9.689, 21.286], [4.652, 3.83, 20.816], [8.399, 7.388, 15.295], [5.457, 4.944, 19.291], [5.142, 6.745, 18.236], [1.7, 4.126, 20.898], [3.259, 5.978, 23.47], [5.845, 0.725, 24.572], [4.702, 9.475, 24.996], [7.14, 2.474, 24.941], [4.296, 9.415, 19.651], [6.557, 3.787, 18.026], [9.953, 5.973, 24.994], [1.843, 4.225, 22.986], [7.899, 1.137, 18.936], [8.51, 2.472, 23.471], [8.51, 5.973, 23.469], [4.7, 2.478, 24.998], [8.365, 9.378, 21.158], [3.105, 2.552, 21.323], [5.545, 2.343, 19.338], [9.62, 4.221, 23.186], [8.427, 2.229, 21.299], [3.26, 2.477, 23.469], [7.092, 0.724, 22.985], [0.636, 9.574, 21.51], [5.845, 4.226, 24.573], [9.561, 2.427, 19.68], [7.09, 4.226, 22.987], [8.163, 6.256, 21.32], [1.843, 0.727, 22.985], [9.621, 7.724, 23.182], [6.882, 7.876, 20.893], [9.227, 0.875, 16.604], [4.992, 7.525, 20.129], [6.749, 1.196, 20.881], [7.318, 7.112, 19.053], [4.371, 7.727, 23.183], [9.953, 9.472, 24.996], [1.735, 0.588, 20.858], [3.522, 5.965, 17.323], [4.976, 9.265, 16.044], [5.966, 9.815, 20.698], [2.742, 3.762, 19.104], [5.581, 8.282, 14.288], [4.002, 8.464, 17.861], [3.09, 4.336, 17.485], [6.146, 7.843, 16.829], [8.879, 4.621, 12.201], [7.947, 7.103, 16.875], [4.738, 9.688, 11.482], [1.039, 6.315, 12.788], [2.997, 8.975, 15.394], [7.792, 0.24, 17.251], [9.942, 9.317, 20.316], [1.518, 0.74, 16.428], [1.828, 9.576, 13.004], [0.793, 3.437, 12.851], [5.611, 10.399, 18.05], [9.341, 6.204, 17.519], [8.229, 3.991, 19.031], [3.534, 5.592, 13.557], [3.056, 0.573, 19.088], [6.776, 10.42, 15.684], [6.665, 2.162, 16.691], [1.778, 1.403, 14.11], [10.369, 4.939, 13.193], [8.295, 9.042, 17.519], [1.699, 10.028, 14.853], [5.965, 1.855, 14.886], [0.656, 2.366, 16.293], [4.512, 3.375, 17.136], [7.423, 2.121, 14.111]]}, "structure_after_r2SCAN": {"cell_angstrom": [10.5, 10.5, 30.0], "elements": "Si Si O O O O Si Si O Si Si Si O O Si O O O O O Si Si Si O Si Si O O Si Si O Si O O O O O Si Si O O O O O O O O O O O Si O Si O O O Si O O O Si O O O O O O O O Si Si O O O O O O O O Hf Hf O Hf Hf O O Hf O O Hf Hf O O O Hf O O O O O O O Hf O O Hf Hf Hf Hf O O Hf Hf O O O Hf Hf O O O O O O Hf O O Hf Hf O O O O Hf O O Hf O O O Hf O Hf O O O O Ge O O Mo O O O Mo Ge O O O O O O O O O O O Mo O Mo Mo Mo O O", "tags": "010100010111011111010101011000001110111100011011101101011010000110011010122222112222222112211212121211111112222112212221112122121212211111221111111111111111111111111111111111", "positions_angstrom": [[0.085, 1.847, 6.074], [1.057, 8.159, 9.106], [5.733, 1.923, 8.736], [6.36, 1.053, 11.058], [9.48, 2.924, 5.442], [9.494, 8.159, 6.014], [8.336, 3.964, 6.069], [0.889, 9.622, 11.86], [6.788, 7.422, 5.784], [3.577, 3.446, 11.244], [6.912, 1.948, 9.859], [1.635, 1.696, 12.757], [6.843, 3.628, 5.495], [3.269, 7.267, 11.737], [4.651, 7.923, 11.141], [4.97, 3.757, 12.003], [5.808, 7.016, 11.779], [9.998, 8.974, 12.328], [8.656, 5.58, 5.965], [8.069, 7.27, 12.863], [0.212, 9.227, 6.365], [8.546, 4.345, 10.638], [4.4, 2.756, 8.341], [10.906, 4.101, 20.116], [8.275, 7.118, 6.446], [8.771, 7.163, 9.505], [1.36, 9.044, 10.425], [4.267, 8.167, 5.002], [3.259, 9.254, 5.753], [3.869, 7.798, 8.121], [1.657, 8.867, 5.641], [5.261, 3.991, 5.756], [4.695, 0.397, 16.03], [8.202, 5.8, 10.121], [10.025, 4.786, 14.829], [4.216, 2.88, 5.131], [5.302, 3.146, 14.542], [6.013, -0.058, 12.176], [6.509, 6.952, 13.282], [3.686, 3.264, 9.661], [1.594, 2.156, 5.525], [10.28, 0.24, 5.878], [2.362, 7.375, 8.549], [4.686, 7.884, 9.514], [0.725, 0.753, 11.81], [8.092, 7.309, 8.066], [8.337, 1.553, 9.152], [2.945, 2.128, 11.925], [7.243, 3.419, 10.515], [3.715, 9.208, 7.323], [5.152, 4.392, 13.502], [8.328, 8.394, 10.435], [5.203, 6.975, 5.681], [6.432, 5.352, 13.653], [8.313, 3.641, 7.65], [7.435, 9.751, 12.476], [8.462, 8.604, 12.05], [0.012, 2.103, 7.675], [10.394, 7.066, 9.414], [4.516, 6.73, 7.121], [3.172, 1.799, 5.802], [5.078, 5.465, 5.056], [3.427, 1.845, 7.413], [2.612, 4.738, 11.402], [9.779, 3.661, 9.804], [3.462, 0.288, 5.245], [4.916, 3.97, 7.368], [10.888, 2.232, 17.934], [5.412, 0.537, 13.555], [9.313, 2.744, 8.543], [2.818, 5.924, 12.49], [0.502, 9.185, 7.983], [1.055, 1.8, 21.007], [4.787, 3.654, 23.262], [2.31, 1.898, 25.02], [5.119, 5.403, 25.074], [10.369, 1.896, 25.074], [2.311, 5.401, 25.021], [10.26, 2.329, 15.23], [9.517, 5.435, 19.647], [3.676, 8.9, 23.547], [7.559, 8.902, 25.018], [6.264, 7.149, 24.648], [1.013, 3.645, 24.65], [4.787, 0.151, 23.263], [2.259, 7.151, 23.061], [1.012, 7.147, 24.648], [2.271, 3.231, 16.289], [10.764, -0.164, 19.584], [1.015, 0.146, 24.65], [8.927, 8.899, 23.547], [3.702, 4.798, 21.314], [7.084, 5.011, 17.089], [10.039, 0.148, 23.262], [4.697, 0.984, 18.028], [7.51, 7.147, 23.061], [6.103, 1.925, 21.914], [2.31, 8.898, 25.02], [0.546, 8.755, 15.15], [7.561, 5.402, 25.021], [10.443, 7.212, 19.614], [3.608, 9.131, 21.366], [5.09, 3.278, 20.963], [8.638, 6.855, 15.32], [5.819, 4.412, 19.377], [5.488, 6.211, 18.301], [2.109, 3.569, 20.977], [3.676, 5.402, 23.547], [6.262, 0.149, 24.649], [5.118, 8.899, 25.074], [7.557, 1.898, 25.019], [4.663, 8.868, 19.738], [6.938, 3.295, 18.129], [10.37, 5.397, 25.072], [2.259, 3.65, 23.064], [8.262, 0.595, 18.972], [8.926, 1.896, 23.548], [8.927, 5.397, 23.547], [5.116, 1.903, 25.075], [8.754, 8.811, 21.221], [3.53, 2.018, 21.388], [5.928, 1.824, 19.439], [10.037, 3.645, 23.263], [8.822, 1.667, 21.369], [3.677, 1.902, 23.547], [7.509, 0.149, 23.063], [1.033, 8.975, 21.561], [6.262, 3.651, 24.65], [9.965, 1.884, 19.789], [7.507, 3.651, 23.064], [8.563, 5.695, 21.358], [2.259, 0.152, 23.062], [10.038, 7.148, 23.26], [7.269, 7.32, 20.973], [9.539, 0.362, 16.593], [5.37, 6.993, 20.187], [7.148, 0.627, 20.988], [7.688, 6.599, 19.114], [4.788, 7.151, 23.26], [10.369, 8.897, 25.074], [2.108, 0.021, 20.961], [3.837, 5.438, 17.442], [5.264, 8.801, 16.166], [6.35, 9.269, 20.739], [3.076, 3.122, 19.124], [5.774, 7.907, 14.318], [4.33, 7.953, 17.916], [3.424, 3.8, 17.553], [6.436, 7.31, 16.84], [9.078, 4.555, 12.184], [8.268, 6.633, 16.938], [4.873, 9.461, 11.569], [1.27, 6.086, 13.087], [3.297, 8.588, 15.367], [8.107, -0.239, 17.274], [10.328, 8.762, 20.367], [1.812, 0.232, 16.458], [2.011, 9.347, 12.989], [0.871, 3.174, 12.979], [5.928, 9.904, 18.097], [9.646, 5.687, 17.532], [8.629, 3.45, 19.087], [3.793, 5.335, 13.656], [3.405, 0.034, 19.194], [7.041, 9.959, 15.741], [7.009, 1.686, 16.776], [1.898, 1.099, 14.214], [10.533, 4.724, 13.267], [8.601, 8.54, 17.532], [1.955, 9.615, 14.896], [6.144, 1.519, 15.034], [0.968, 1.907, 16.328], [4.87, 2.866, 17.182], [7.599, 1.693, 14.222]]}, "run_times": ["melt and quench of 2 cells with the learned potential PET-MAD, 64 runs (174 atoms): 3,781 to 7,024 s each on 4 vCPUs (AMD EPYC, Intel Xeon).", "r²SCAN relaxation, 128 runs (174 atoms): 132 to 1,080 s each on 16 vCPUs (AMD EPYC, Intel Xeon).", "HSE06 single point, 3 runs (174 atoms): 662 to 1,084 s each on 16 vCPUs (AMD EPYC, Intel Xeon)."]}